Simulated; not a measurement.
{"formula": "K4PdP2S8", "space_group": "P-1", "property": "electronic permittivity and Born charges", "method": {"name": "HSE06 perturbation theory, with the ions held, on the structure from r²SCAN+rVV10", "program": "dft", "known_error": "In our tests of HSE06 on 19 crystals without moments, the electronic permittivity was typically 2% from the measured one, and at worst 35% too low."}, "notes": ["The indices and the reflectance, at normal incidence, hold well below the gap and above the vibrations, and the polarisability is by Clausius and Mossotti's relation. A single permittivity is a mean over directions, and the single index and the reflectance follow from the mean electronic permittivity. The principal indices are listed lowest first, and the birefringence is their spread.", "Tensors have x along a and y in the plane of a and b, and a Born tensor is that of the atom at its site's listed position, with a row for each direction of the field. An element's sites are numbered in the structure's order.", "The structure's stability wasn't tested in HSE06.", "The remaining notes are on the crystal's structure and ground state.", "The gap in r²SCAN+rVV10 is typically 20 to 30% too narrow, by our tests."], "structure": {"cell": {"a": 6.335, "b": 6.812, "c": 8.939, "alpha": 88.46, "beta": 81.84, "gamma": 84.4}, "sites": [["K", "2i", 0.2486, 0.7848, 0.5289], ["K", "2i", 0.2962, 0.3341, 0.1409], ["Pd", "1a", 0, 0, 0], ["P", "2i", 0.1728, 0.2719, 0.7371], ["S", "2i", 0.1369, 0.8074, 0.1923], ["S", "2i", 0.2177, 0.533, 0.8214], ["S", "2i", 0.2446, 0.2629, 0.5098], ["S", "2i", 0.3289, 0.041, 0.8492]], "relaxed_in": "r²SCAN+rVV10", "starting_structure": "a calculated one from the Materials Project"}, "values": {"electronic_permittivity": 3.83, "refractive_index": 1.96, "principal_refractive_indices": [1.849, 1.881, 2.126], "birefringence": 0.277, "reflectance_below_the_gap": 0.105, "electronic_polarisability_Å3_per_formula_unit": 44.0, "electronic_permittivity_tensor": [[3.53, 0.2, -0.26], [0.2, 3.83, -0.42], [-0.26, -0.42, 4.12]], "born_charges_e": [{"site": "K1", "mean": 1.21, "tensor": [[1.12, 0.03, -0.02], [0.02, 1.19, -0.16], [0.05, 0.06, 1.3]]}, {"site": "K2", "mean": 1.28, "tensor": [[1.32, -0.12, 0.12], [-0.05, 1.26, 0.15], [0.09, -0.02, 1.25]]}, {"site": "Pd", "mean": 0.29, "tensor": [[-0.03, 0.06, -0.51], [0.04, 0.12, -0.59], [-0.27, -0.36, 0.79]]}, {"site": "P", "mean": 2.61, "tensor": [[1.33, 0.58, -0.39], [0.63, 3.03, -0.44], [-0.38, -0.62, 3.45]]}, {"site": "S1", "mean": -1.09, "tensor": [[-0.82, -0.22, 0.22], [-0.03, -1.15, 0.41], [-0.24, 0.48, -1.31]]}, {"site": "S2", "mean": -1.41, "tensor": [[-1.04, -0.43, -0.17], [-0.4, -2.05, -0.37], [-0.09, 0.02, -1.14]]}, {"site": "S3", "mean": -1.59, "tensor": [[-0.86, -0.07, 0.29], [-0.12, -1.06, 0.21], [0.18, 0.04, -2.84]]}, {"site": "S4", "mean": -1.15, "tensor": [[-1.04, 0.18, 0.19], [-0.06, -1.29, 0.49], [0.53, 0.22, -1.11]]}]}, "ground_state": {"method": "r²SCAN+rVV10", "program": "dft", "energy_above_hull_meV_per_atom": 0, "magnetic_order": "none"}, "run_times": {"this_property": ["HSE06 single point (15 atoms, 12 k-points): 12 s on 16 vCPUs (AMD EPYC).", "HSE06 DFPT permittivity and Born charges with their ground state (15 atoms, 12 k-points, further k-points of its own for the field's response): 81 s on 16 vCPUs (AMD EPYC).", "Together these used 25 vCPU-minutes."]}}